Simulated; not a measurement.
{"formula": "Ba2HfSeS3", "space_group": "Immm", "property": "orbital make-up of the electronic states", "method": {"name": "r²SCAN+rVV10, with Löwdin's projections of the states", "program": "our DFT code", "known_error": "In our tests on 61 crystals, our DFT code and VASP agreed within 0.05 eV on a centre and 1 point on a share nine times in ten, but another choice of orbitals often changes a share by 10 to 60% of itself, and typically moves a centre by 0.1 eV, or by 0.3 for an early metal's d and 0.7 for a metal's p."}, "notes": ["Our DFT code projects the states on free atoms' orbitals, made orthogonal by Löwdin's method, and our own script averages over energy, so counts and shares are approximate.", "A shell's centre is the mean energy of the middle 80% of its filled states, over all its element's atoms, and its marks are the means around their 10% and 90% points. Its count includes its share of the bonds, so a formally empty shell has one too.", "Energies are from the valence-band top, and states are counted down to −17 eV. A shell may have gaps between its marks, so its centre is a mean and needn't be a level. Weight in a distant band can pull a mark far out, and the centre too.", "The shares of the highest filled and the lowest empty state are means over any states that are degenerate with them. Those within 0.3 eV can differ, since a flatter band nearby can outweigh that state.", "The rest of the states lies in shells that aren't named, such as most elements' outer s, or in no orbital, as between the atoms. Most metals' empty p shells aren't projected on, so their neighbours' counts and shares take in part of that weight.", "The empty d shell of Ba is projected on for the shares, and not for the counts.", "The d shell of Ba is wide enough to take in part of the neighbours' states, so its weight in the filled states can be too high.", "These states are calculated without spin–orbit coupling, which would split Ba 5p, Hf 5d and Se 4p."], "caution": "The crystal's structure or ground state is in some doubt; see the notes after the results.", "values": {"filled_shells": {"Ba 5p": {"electrons_per_atom": 6.0, "centre_eV": -12.37, "lower_mark_eV": -12.9, "upper_mark_eV": -11.4}, "Hf 5d": {"electrons_per_atom": 2.8, "centre_eV": null, "lower_mark_eV": null, "upper_mark_eV": -1.6}, "Se 4p": {"electrons_per_atom": 4.9, "centre_eV": -2.3, "lower_mark_eV": -4.2, "upper_mark_eV": -0.4}, "S 3p": {"electrons_per_atom": 5.1, "centre_eV": -1.67, "lower_mark_eV": -3.5, "upper_mark_eV": -0.4}}, "shares_within_0.3_eV_of_the_valence_band_top_percent": {"S 3p": 73, "Se 4p": 19, "Ba 5d": 5, "Hf 5d": 1, "the rest": 3}, "shares_within_0.3_eV_of_the_conduction_band_bottom_percent": {"Hf 5d": 82, "Ba 5d": 8, "S 3p": 3, "Se 4p": 3, "the rest": 4}, "shares_of_the_highest_filled_state_percent": {"S 3p": 84, "Se 4p": 12, "Ba 5d": 2, "the rest": 1}, "shares_of_the_lowest_empty_state_percent": {"Hf 5d": 87, "Ba 5d": 8, "the rest": 4}}, "structure": {"cell": {"a": 4.929, "b": 5.123, "c": 15.747}, "sites": [["Ba", "4i", 0, 0, 0.3562], ["Hf", "2a", 0, 0, 0], ["Se", "2d", 0.5, 0, 0.5], ["S", "2b", 0, 0.5, 0.5], ["S", "4i", 0, 0, 0.1624]], "relaxed_in": "r²SCAN+rVV10", "starting_structure": "a calculated one from the Alexandria database"}, "ground_state": {"method": "r²SCAN+rVV10", "program": "our DFT code", "energy_above_hull_meV_per_atom": 79, "magnetic_order": "none"}, "notes_on_the_results": {"notes": ["Part of Hf 5d lies far down, among the s bands, which pull its lower mark down to −11.7 eV, and can pull its centre too, which comes out at −3.78 eV, so neither is given as a value.", "The highest energy at which Ba 5p holds most of the states is −12.24 eV, with no empty range between that and the next filled states.", "The remaining notes are on the crystal's structure and ground state.", "At its size, the gap in r²SCAN+rVV10 is typically 20 to 40% too narrow, by our tests, and can be under half the real one."]}, "run_times": {"this_property": ["Our DFT code, r²SCAN+rVV10 single point with density of states, 2 runs (7 atoms, 6×6×6 k-mesh, 12×12×12 k-mesh for the density of states): 23 to 26 s each on 16 vCPUs (AMD EPYC).", "Of these, the runs added for the analysis of the shells (methods run: r²SCAN+rVV10) used 6.9 vCPU-minutes.", "Of these, the runs added for the analysis of the band edges (methods run: r²SCAN+rVV10) used 6.1 vCPU-minutes.", "A calculation may also rest on runs that weren't added for it."]}}